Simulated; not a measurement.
{"formula": "BaFeAsF", "space_group": "P4/nmm", "property": "relaxed structure and formation energy", "method": {"name": "r²SCAN", "program": "dft", "known_error": "On compounds other than oxides and halides in our tests, it missed measured formation enthalpies by 0.06 eV per atom and volumes by 1.6% on average. Its competing phases and elements may have used any of our builds. Put on one zero, their energies agreed within 0.13 meV per atom in nine of ten, but about one magnetic run in fifty ended in another state."}, "notes": ["A learned potential took the relaxation's first steps, and DFT finished it. No distortion of lower symmetry was looked for, except any that an order of spins or orbitals brings, so the crystal may be unstable against one.", "The hull is built from a list of measured and predicted phases of these elements, in the same method. Most of those were relaxed by a learned potential and then loosely by DFT, which in a few left the potential's cell as it was.", "In our tests the cohesive energies of 22 transition metals missed by 0.4 eV per atom on average, and a compound carries its elements' errors in proportion.", "Our list of phases has no other structure of this formula, so none was compared.", "Its gap is called direct or indirect in the zone of the magnetic cell, which is twice as large as the crystal's primitive cell and folds its bands.", "In square sheets of Fe in tetrahedra, r²SCAN gives moments that are too large, and often a gap. Real crystals with such sheets are mostly metals, with smaller moments or, as in FeSe and LiFeAs, no magnetic order.", "r²SCAN can choose the wrong magnetic order, or give one to a crystal that really has none."], "caution": "Some of these results are doubtful; see the notes after them.", "values": {"formation_energy_eV_per_atom": -2.009, "energy_above_hull_meV_per_atom": 0, "cohesive_energy_eV_per_atom": 4.62, "band_gap_eV": 0.55, "gap_is_direct": false, "least_direct_gap_eV": 0.64, "density_g_per_cm3": 5.75, "volume_Å3_per_atom": 20.74, "magnetic_order": "antiferromagnetic", "kind_of_order_is_decided_in_this_method": true, "net_moment_μB_per_formula_unit": 0.0, "dimensions_of_bonding": 3, "is_polar": false, "nearest_neighbours_Å": {"Fe–As": 2.48, "Ba–F": 2.62}, "neighbours": {"Ba": "4 F at 2.62 Å and 4 As at 3.48 Å [BaF₄As₄ square antiprism]", "Fe": "4 As at 2.48 Å and 4 Fe at 2.95 Å [FeAs₄ tetrahedron, angles 107 to 115°]", "As": "4 Fe at 2.48 Å and 4 Ba at 3.48 Å", "F": "4 Ba at 2.62 Å"}, "shortest_distances_of_other_pairs_Å": {"Ba–Fe": 3.8}, "lowest_mixture_of_other_formulas": [{"formula": "BaFe2As2", "space_group": "I4/mmm", "share_of_atoms": 0.625, "formation_energy_eV_per_atom": -0.684, "structure_is_from": "the Materials Project"}, {"formula": "BaF2", "space_group": "Fm-3m", "share_of_atoms": 0.375, "formation_energy_eV_per_atom": -4.183, "structure_is_from": "the Materials Project"}], "energy_above_that_mixture_meV_per_atom": -13}, "structure": {"origin_choice": 2, "cell": {"a": 4.173, "c": 9.531}, "sites": [["Ba", "2c", 0.25, 0.25, 0.3332], ["Fe", "2a", 0.75, 0.25, 0], ["As", "2c", 0.25, 0.25, 0.8599], ["F", "2b", 0.75, 0.25, 0.5]], "relaxed_in": "r²SCAN", "before_relaxation": {"source": "a calculated one from the Open Quantum Materials Database", "space_group": "P4/nmm", "origin_choice": 2, "cell": {"a": 4.059, "c": 9.339}, "sites": [["Ba", "2c", 0.25, 0.25, 0.3243], ["Fe", "2a", 0.75, 0.25, 0], ["As", "2c", 0.25, 0.25, 0.8756], ["F", "2b", 0.75, 0.25, 0.5]]}}, "notes_on_the_results": {"notes": ["Through its 4 As and 4 F, Ba shares faces with 4 Ba, edges with 4 Ba and 4 Fe, and corners with 4 Ba and 8 Fe. Through its 4 As, Fe shares edges with 4 Ba and 4 Fe, and corners with 8 Ba and 4 Fe (Fe–As–Fe 115°).", "The formation energy is relative to bcc Ba, ferromagnetic bcc Fe, black As (not its usual form) and F₂ molecules.", "In its magnetic order, a distortion strains the crystal by up to 1.7%, which is averaged out in the structure that is given."]}, "run_times": {"relaxation_and_ground_state": ["The learned potential PET-OMat, first guess at the structure, which DFT may not use (8 atoms): 13 s on 4 vCPUs (Intel Xeon).", "r²SCAN single point, 10 runs: from 7 s (8 atoms, 196 k-points, light settings) to 28 s (8 atoms, 576 k-points, spin-polarised) on 4 vCPUs (AMD EPYC), summing to 2.6 min.", "r²SCAN single point, 7 runs (spin-polarised): from 7 s (16 atoms, 108 k-points, light settings) to 17 s (32 atoms, 49 k-points, light settings) on 16 vCPUs (AMD EPYC), summing to 82 s.", "r²SCAN relaxation, 3 runs (spin-polarised): from 9 s (8 atoms, 256 k-points, 2 steps) to 15 s (16 atoms, 75 k-points, 6 steps) on 16 vCPUs (AMD EPYC), summing to 38 s.", "r²SCAN relaxation (8 atoms, 256 k-points, 7 steps): 17 s on 4 vCPUs (AMD EPYC).", "r²SCAN single point (32 atoms, 64 k-points, spin-polarised, light settings): 45 s on 16 vCPUs (AMD EPYC).", "r²SCAN single point with band energies, 3 runs (16 atoms, 147 k-points, spin-polarised): from 16 s (bands at 15 k-points) to 34 s (bands at 94 k-points) on 16 vCPUs (AMD EPYC), summing to 67 s.", "Together these used 74 vCPU-minutes."]}}